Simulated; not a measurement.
{"formula": "TiRh3Ga2", "space_group": "Cmmm", "property": "orbital make-up of the electronic states", "method": {"name": "r²SCAN, with Löwdin's projections of the states", "program": "our DFT code", "known_error": "In our tests on 61 crystals, our DFT code and VASP agreed within 0.05 eV on a centre and 1 point on a share nine times in ten, but another choice of orbitals often changes a share by 10 to 60% of itself, and typically moves a centre by 0.1 eV, or by 0.3 for an early metal's d and 0.7 for a metal's p."}, "notes": ["Our DFT code projects the states on free atoms' orbitals, made orthogonal by Löwdin's method, and our own script averages over energy, so counts and shares are approximate.", "A shell's centre is the mean energy of the middle 80% of its filled states, over all its element's atoms, and its marks are the means around their 10% and 90% points. Its count includes its share of the bonds, so a formally empty shell has one too.", "Energies are from the Fermi level, and states are counted down to −12 eV, or −17 for Ti 3d, Ga 4s and Ga 4p. A shell may have gaps between its marks, so its centre is a mean and needn't be a level. Weight in a distant band can pull a mark far out, and the centre too.", "Densities of states are of both spins, and are converged to about 5%, except beside narrow peaks and in dips. Those at the Fermi level are averaged over about 0.1 eV, so beside a steep edge they take in its tail.", "The rest of the states lies in shells that aren't named, such as most elements' outer s, or in no orbital, as between the atoms. Most metals' empty p shells aren't projected on, so their neighbours' counts and shares take in part of that weight."], "values": {"filled_shells": {"Ti 3d": {"electrons_per_atom": 2.7, "centre_eV": -3.18, "lower_mark_eV": -5.2, "upper_mark_eV": -0.8}, "Rh 4d": {"electrons_per_atom": 8.4, "centre_eV": -3.32, "lower_mark_eV": -5.3, "upper_mark_eV": -1.6}, "Ga 4s": {"electrons_per_atom": 1.0, "centre_eV": -8.06, "lower_mark_eV": -10.2, "upper_mark_eV": -3.8}, "Ga 4p": {"electrons_per_atom": 2.2, "centre_eV": -4.49, "lower_mark_eV": -8.1, "upper_mark_eV": -1.5}}, "states_at_the_fermi_level_per_eV_per_atom": 0.42, "mean_states_per_eV_per_atom_in_ranges_from_the_fermi_level": {"−1.5 to 0 eV": 0.31, "−0.3 to 0 eV": 0.4, "0 to 0.3 eV": 0.53, "0 to 1.5 eV": 0.82}, "shares_at_the_fermi_level_percent": {"Rh 4d": 50, "Ti 3d": 26, "Ga 4p": 14, "Ga 4s": 3, "the rest": 7}, "states_at_the_fermi_level_per_eV_per_atom_of_its_element": {"Ti 3d": 0.65, "Rh 4d": 0.42, "Ga 4s": 0.037, "Ga 4p": 0.18}}, "structure": {"cell": {"a": 4.161, "b": 12.455, "c": 6.451}, "sites": [["Ti", "4i", 0, 0.1597, 0], ["Rh", "4k", 0, 0, 0.2608], ["Rh", "8n", 0, 0.3331, 0.2485], ["Ga", "2b", 0.5, 0, 0], ["Ga", "2c", 0.5, 0, 0.5], ["Ga", "4j", 0, 0.1708, 0.5]], "relaxed_in": "r²SCAN", "starting_structure": "a calculated one from the Alexandria database"}, "ground_state": {"method": "r²SCAN", "program": "our DFT code", "energy_above_hull_meV_per_atom": 51, "magnetic_order": "none"}, "notes_on_the_results": {"notes": ["Within 1.5 eV of the Fermi level the density of states, per eV and atom and averaged over about 0.1 eV, is highest (1.24) at +0.55 eV. Within 1.5 eV of the Fermi level it is lowest (0.20) at −0.95 eV."]}, "run_times": {"this_property": ["Our DFT code, r²SCAN single point with density of states (12 atoms, 486 k-points, 2,890-point k-mesh for the density of states): 57 s on 16 vCPUs (AMD EPYC)."]}}